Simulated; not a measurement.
{"formula": "Ba(BrO3)2·H2O", "space_group": "C2/c", "property": "orbital make-up of the electronic states", "method": {"name": "r²SCAN, with Löwdin's projections of the states", "program": "our DFT code", "known_error": "In our tests on 61 crystals, our DFT code and VASP agreed within 0.05 eV on a centre and 1 point on a share nine times in ten, but another choice of orbitals often changes a share by 10 to 60% of itself, and typically moves a centre by 0.1 eV, or by 0.3 for an early metal's d and 0.7 for a metal's p."}, "notes": ["Our DFT code projects the states on free atoms' orbitals, made orthogonal by Löwdin's method, and our own script averages over energy, so counts and shares are approximate.", "A shell's centre is the mean energy of the middle 80% of its filled states, over all its element's atoms, and its marks are the means around their 10% and 90% points. Its count includes its share of the bonds, so a formally empty shell has one too.", "What a shell has below the lowest energy that is counted, as in the 2s bands of N, O and F, is left out, so its count can be short.", "Energies are from the valence-band top, and states are counted down to −12 eV, or −17 for Ba 5p. A shell may have gaps between its marks, so its centre is a mean and needn't be a level. Weight in a distant band can pull a mark far out, and the centre too.", "The shares of the highest filled and the lowest empty state are means over any states that are degenerate with them. Those within 0.3 eV can differ, since a flatter band nearby can outweigh that state.", "The rest of the states lies in shells that aren't named, such as most elements' outer s, or in no orbital, as between the atoms. Most metals' empty p shells aren't projected on, so their neighbours' counts and shares take in part of that weight.", "The empty d shell of Ba is projected on for the shares, and not for the counts.", "The d shell of Ba is wide enough to take in part of the neighbours' states, so its weight in the filled states can be too high.", "These states are calculated without spin–orbit coupling, which would split Ba 5p and Br 4p.", "The remaining notes are on the crystal's structure and ground state.", "The gap in r²SCAN is typically 20 to 30% too narrow, by our tests."], "structure": {"cell": {"a": 12.872, "b": 7.937, "c": 9.061, "beta": 131.64}, "sites": [["Ba", "4e", 0, 0.1404, 0.25], ["H", "8f", 0.0373, 0.2703, 0.8631], ["Br", "8f", 0.1909, 0.4716, 0.6916], ["O", "4e", 0, 0.8003, 0.25], ["O", "8f", 0.1011, 0.3485, 0.105], ["O", "8f", 0.1459, 0.0313, 0.6319], ["O", "8f", 0.189, 0.408, 0.5148]], "relaxed_in": "r²SCAN", "starting_structure": "a measured one from the Crystallography Open Database"}, "values": {"filled_shells": {"Ba 5p": {"electrons_per_atom": 6.0, "centre_eV": -9.68, "lower_mark_eV": -9.8, "upper_mark_eV": -8.6}, "H 1s": {"electrons_per_atom": 0.4, "centre_eV": -6.21, "lower_mark_eV": -6.9, "upper_mark_eV": -2.9}, "Br 4p": {"electrons_per_atom": 2.4, "centre_eV": -5.69, "lower_mark_eV": -6.8, "upper_mark_eV": -3.3}, "O 2p": {"electrons_per_atom": 4.8, "centre_eV": -2.06, "lower_mark_eV": -6.1, "upper_mark_eV": -0.3}}, "shares_within_0.3_eV_of_the_valence_band_top_percent": {"O 2p": 89, "Br 4p": 4, "the rest": 6}, "shares_within_0.3_eV_of_the_conduction_band_bottom_percent": {"Br 4p": 46, "O 2p": 34, "Ba 5d": 4, "H 1s": 1, "the rest": 16}, "shares_of_the_highest_filled_state_percent": {"O 2p": 90, "Br 4p": 4, "the rest": 6}, "shares_of_the_lowest_empty_state_percent": {"Br 4p": 45, "O 2p": 33, "Ba 5d": 4, "H 1s": 1, "the rest": 18}}, "ground_state": {"method": "r²SCAN", "program": "our DFT code", "energy_above_hull_meV_per_atom": 98, "magnetic_order": "none"}, "notes_on_the_results": {"notes": ["The highest energy at which Ba 5p holds most of the states is −9.42 eV, and the next band begins 2.50 eV above that."]}, "run_times": {"this_property": ["Our DFT code, r²SCAN single point with density of states, 2 runs (24 atoms, 5×5×5 k-mesh, 10×10×10 k-mesh for the density of states): 61 to 73 s each on 16 vCPUs (AMD EPYC).", "Of these, the runs added for the analysis of the shells (methods run: r²SCAN) used 16 vCPU-minutes.", "Of these, the runs added for the analysis of the band edges (methods run: r²SCAN) used 19 vCPU-minutes.", "A calculation may also rest on runs that weren't added for it."]}}